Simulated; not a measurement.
{"formula": "BaMo2TeO9", "space_group": "P2_1", "property": "band gap under pressure", "method": {"name": "r²SCAN, from cells of slightly less and more volume with the shape and atoms relaxed, at 0 K", "program": "dft", "known_error": "In our tests of r²SCAN on nine mostly stiff crystals without moments, the gap's dE/d ln V was on average 1.0 eV from the measured one and its dE/dP 7 meV per GPa, though a soft crystal's error per GPa can be many times that."}, "notes": ["The slopes leave out spin–orbit coupling, which can change them.", "The remaining notes are on the crystal's structure and ground state.", "In a wide-gap oxide of Ti, V, Nb, Ta, Mo or W, the gap in r²SCAN is typically 0 to 15% below the measured edge of absorption, by our tests."], "values": {"gap_slope_with_pressure_meV_per_GPa": -33.6, "gap_slope_with_log_volume_eV": 1.87, "least_direct_gap_slope_with_log_volume_eV": 1.53, "hydrostatic_bulk_modulus_GPa": 55.5}, "structure": {"cell": {"a": 5.566, "b": 7.488, "c": 8.852, "beta": 90.74}, "sites": [["Ba", "2a", 0.2221, 0, 0.4333], ["Mo", "2a", 0.2759, 0.5273, 0.2719], ["Mo", "2a", 0.2893, 0.7065, 0.8254], ["Te", "2a", 0.1168, 0.2682, 0.9227], ["O", "2a", 0.0029, 0.1492, 0.6947], ["O", "2a", 0.0393, 0.4864, 0.8312], ["O", "2a", 0.0484, 0.3492, 0.1289], ["O", "2a", 0.2103, 0.6868, 0.0578], ["O", "2a", 0.211, 0.7237, 0.6343], ["O", "2a", 0.2737, 0.3727, 0.4183], ["O", "2a", 0.4716, 0.9081, 0.8566], ["O", "2a", 0.4844, 0.0495, 0.171], ["O", "2a", 0.4823, 0.6845, 0.3363]], "relaxed_in": "r²SCAN", "starting_structure": "a measured one from the Crystallography Open Database"}, "ground_state": {"method": "r²SCAN", "program": "dft", "energy_above_hull_meV_per_atom": 4, "band_gap_eV": 3.14, "band_gap_with_spin_orbit_eV": 3.12, "magnetic_order": "none"}, "notes_on_the_results": {"notes": ["With 2% less and more volume (steps of 0.02 in ln V), and the shape and atoms relaxed, the pressure changes by +1.19 and −1.04 GPa, which is a bulk modulus of 55.5 GPa. Each 1% of volume changes a by 0.51%, b by 0.23% and c by 0.26%, and the angles too.", "The r²SCAN gap changes by −37 meV when squeezed and by +38 meV when stretched, so dE/d ln V is 1.87 eV and dE/dP is −33.6 meV per GPa.", "The least direct gap changes by −30 meV when squeezed and by +31 meV when stretched, so its dE/d ln V is 1.53 eV and its dE/dP is −27.6 meV per GPa."]}, "run_times": {"this_property": ["r²SCAN relaxation in a fixed cell, 7 runs (26 atoms, 112 k-points): from 47 s (5 steps) to 2.1 min (9 steps) on 16 vCPUs (AMD EPYC), summing to 9.6 min.", "r²SCAN single point with band energies, 3 runs (26 atoms, 24 k-points, bands at 38 k-points): 19 to 22 s each on 16 vCPUs (AMD EPYC), summing to 60 s.", "Together these used 2.8 vCPU-hours."]}}